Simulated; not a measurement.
{"formula": "KScH2As2O8", "space_group": "C2/c", "property": "Seebeck coefficient against doping and temperature", "of": {"carriers": "electrons"}, "method": {"name": "Boltzmann equation at a constant relaxation time, on HSE06's bands with spin–orbit coupling, as our own script fitted them to its levels and r²SCAN's", "program": "The DFT code and BoltzTraP2 26.3.1", "known_error": "In our only tests with gaps over 1 eV in r²SCAN, on three oxides and TiCoSb, whose gaps reach 2.2 eV, it fell short of all 14 measured coefficients, typically by a third."}, "notes": ["BoltzTraP2 interpolated the bands from 118 k-points that symmetry leaves distinct, and misses further points near the edges by about 2 meV.", "Each mass is that of one parabolic band with as many electrons and the same conductivity or Seebeck coefficient.", "The values without an axis are for grains of all orientations side by side. In so low a symmetry the axes are the conductivity's principal ones, which are found anew at each doping and temperature.", "While one sign of carrier conducts, the coefficient depends on how the relaxation time changes with energy, and not on its length. The second set of values has scattering in proportion to the density of states, which in doped crystals missed measurements by more, nearly always falling short, and sometimes had the wrong sign.", "The highest power factor is sought among the dopings of 10¹⁷ to 10²¹ per cm³ that give the coefficient the carriers' own sign, and leave the Fermi level within 0.5 eV of the gap.", "Doping only moves the Fermi level in the static crystal's bands, which is crude at 10²¹ per cm³. Phonon drag and polarons are left out, and whether the crystal can be so doped or so heated isn't calculated.", "The remaining notes are on the crystal's structure and ground state.", "The gap in r²SCAN is typically 20 to 30% too narrow, by our tests."], "caution": "Some of these results are doubtful; see the notes after them.", "values": {"net_doping_per_cm3": [1e+18, 1e+19, 1e+20, 1e+21], "seebeck_coefficient_microvolt_per_K": {"300 K": [-413, -221, -73, null], "600 K": [-504, -308, -133, null], "900 K": [-559, -362, -177, null]}, "seebeck_coefficient_with_scattering_by_density_of_states_microvolt_per_K": {"300 K": [-364, -177, -44, null], "600 K": [-452, -257, -89, null], "900 K": [-503, -307, -126, null]}, "seebeck_coefficient_by_axis_microvolt_per_K": {"best conducting": {"300 K": [-414, -222, -72, null], "600 K": [-505, -309, -134, null], "900 K": [-563, -366, -183, null]}, "second": {"300 K": [-412, -221, -73, null], "600 K": [-504, -308, -133, null], "900 K": [-557, -360, -175, null]}, "third": {"300 K": [-413, -221, -73, null], "600 K": [-503, -307, -132, null], "900 K": [-555, -358, -172, null]}}, "conductivity_over_relaxation_time_1e18_per_ohm_m_s": {"300 K": [0.051, 0.51, 4.8, null], "600 K": [0.049, 0.49, 4.6, null], "900 K": [0.046, 0.46, 4.4, null]}, "conductivity_over_relaxation_time_by_axis_1e18_per_ohm_m_s": {"best conducting": {"300 K": [0.06, 0.59, 5.6, null], "600 K": [0.057, 0.57, 5.4, null], "900 K": [0.054, 0.54, 5.2, null]}, "second": {"300 K": [0.048, 0.47, 4.4, null], "600 K": [0.045, 0.45, 4.3, null], "900 K": [0.042, 0.42, 4.0, null]}, "third": {"300 K": [0.047, 0.47, 4.4, null], "600 K": [0.045, 0.44, 4.2, null], "900 K": [0.042, 0.42, 3.9, null]}}, "fermi_level_above_the_conduction_band_bottom_eV": {"300 K": [-0.06, 0.01, 0.14, null], "600 K": [-0.17, -0.05, 0.12, null], "900 K": [-0.31, -0.13, 0.09, null]}, "conductivity_mass_in_electron_masses": {"300 K": [0.55, 0.55, 0.59, null], "600 K": [0.58, 0.58, 0.61, null], "900 K": [0.61, 0.61, 0.64, null]}, "seebeck_mass_in_electron_masses": {"300 K": [0.53, 0.53, 0.54, null], "600 K": [0.54, 0.54, 0.56, null], "900 K": [0.55, 0.55, 0.56, null]}, "highest_power_factor_over_relaxation_time_1e10_W_per_m_K2_s": {"300 K": 3.0, "600 K": 8.1, "900 K": 14}, "doping_at_that_power_factor_per_cm3": {"300 K": 3e+19, "600 K": 1e+20, "900 K": 2e+20}, "seebeck_coefficient_at_that_power_factor_microvolt_per_K": {"300 K": -137, "600 K": -135, "900 K": -140}, "gap_of_these_bands_eV": 6.15}, "structure": {"cell": {"a": 8.42, "b": 10.579, "c": 9.198, "beta": 109.72}, "sites": [["K", "4c", 0.25, 0.25, 0], ["Sc", "4e", 0, 0.1406, 0.25], ["H", "8f", 0.1837, 0.4857, 0.5444], ["As", "8f", 0.2235, 0.0968, 0.6393], ["O", "8f", 0.0523, 0.1363, 0.4899], ["O", "8f", 0.1389, 0.4867, 0.4297], ["O", "8f", 0.1824, 0.0031, 0.7696], ["O", "8f", 0.1832, 0.2742, 0.2656]], "relaxed_in": "r²SCAN", "starting_structure": "a measured one from the Crystallography Open Database"}, "ground_state": {"method": "r²SCAN", "program": "dft", "energy_above_hull_meV_per_atom": 0, "magnetic_order": "none"}, "notes_on_the_results": {"notes": ["The bands are r²SCAN's, corrected by a fit to HSE06's own levels at 36 k-points. Near the edges the fit misses a point that is left out of it by about 2 meV, on average.", "The bands have a gap of 6.15 eV, against a gap of 4.93 eV in r²SCAN with spin–orbit coupling.", "Within 0.3 eV of their bottom, the conduction bands have minima at Γ (one valley).", "A null Seebeck coefficient at one doping is where the Fermi level would lie over 0.5 eV beyond the gap, which wasn't calculated."]}, "run_times": {"this_property": ["r²SCAN+SOC single point with band energies, 6 runs (28 atoms, 30 k-points): from 10 s (bands at 4 k-points) to 26 s (bands at 45 k-points) on 16 vCPUs (AMD EPYC), summing to 1.9 min.", "Gaussian-process model of a hybrid's correction to the bands, 3 runs: 1 to 2 s each on 4 vCPUs (Intel Xeon), summing to 4 s.", "HSE06+SOC single point with band energies, 4 runs (28 atoms, 12 k-points, light settings): from 2.2 min to 3.4 min (both of those: bands at 9 k-points) on 32 vCPUs (Intel Xeon), summing to 11 min.", "BoltzTraP2, band interpolation and Boltzmann transport (28 atoms, 21 bands, 118 irreducible k-points): 5 s on 4 vCPUs (Intel Xeon).", "BoltzTraP2, band interpolation and search for valleys (28 atoms, 21 bands, 118 irreducible k-points): 2 s on 4 vCPUs (Intel Xeon).", "Together these used 6.2 vCPU-hours."]}}